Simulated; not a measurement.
{"formula": "RaGa(BO3)F2", "space_group": "P6_3/m", "property": "electric field gradients and quadrupole couplings", "method": {"name": "r²SCAN", "program": "dft", "known_error": "In our tests on 74 crystals, 83 quadrupole couplings of various elements lay typically 10% from the measured ones, and within 25% four times in five, though small ones can be far off."}, "notes": ["The gradients are for atoms at rest. Vzz is the tensor's principal value of largest size. A coupling is the size of eQVzz/h, for the isotope's tabulated quadrupole moment Q (Stone, IAEA, INDC(NDS)-0833, 2021).", "We haven't compared a gradient at Ra with measurement, so the known error doesn't cover it.", "The values leave out spin–orbit coupling.", "The remaining notes are on the crystal's structure and ground state.", "Nearly all the compounds of Ra from which the hull is built are copies of like elements' compounds, so a missing competing phase is likelier than usual.", "The gap in r²SCAN is typically 20 to 30% too narrow, by our tests."], "structure": {"cell": {"a": 4.947, "c": 9.881}, "sites": [["Ra", "2b", 0, 0, 0], ["Ga", "2c", "1/3", "2/3", 0.25], ["B", "2d", "2/3", "1/3", 0.25], ["O", "6h", 0.3815, 0.0637, 0.25], ["F", "4f", "1/3", "2/3", 0.0513]], "relaxed_in": "r²SCAN", "starting_structure": "a guess, made by putting other elements into another crystal's structure, with its cell estimated from like compounds, by learned potentials and a fit to DFT's volumes"}, "values": {"sites": {"Ra": {"Vzz_1e21_V_per_m2": 1.15, "asymmetry": 0.0}, "Ga": {"Vzz_1e21_V_per_m2": 6.12, "asymmetry": 0.0, "Vzz_axis": "along c (towards a neighbouring F)", "isotope": "69Ga", "quadrupole_coupling_size_MHz": 25.3, "highest_NQR_line_MHz": 12.6}, "B": {"Vzz_1e21_V_per_m2": 2.54, "asymmetry": 0.0, "isotope": "11B", "quadrupole_coupling_size_MHz": 2.5, "highest_NQR_line_MHz": 1.25}, "O": {"Vzz_1e21_V_per_m2": 7.47, "asymmetry": 0.0, "isotope": "17O", "quadrupole_coupling_size_MHz": 4.63, "highest_NQR_line_MHz": 1.39}, "F": {"Vzz_1e21_V_per_m2": 6.33, "asymmetry": 0.0}}}, "ground_state": {"method": "r²SCAN", "program": "dft", "energy_above_hull_meV_per_atom": 0, "magnetic_order": "none"}, "notes_on_the_results": {"notes": ["By Löwdin's projections, Ga's p orbital along the axis of Vzz holds 0.38 electrons, and the two across it 0.41 each on average. These counts move charge from anions to cations, so they compare only between sites with like neighbours, and to about 0.03 electron. In our tests an imbalance of under 0.2 electron followed the gradient poorly."]}, "run_times": {"this_property": ["r²SCAN single point with electric field gradients (16 atoms, 256 k-points): 27 s on 4 vCPUs (Intel Xeon).", "r²SCAN single point (16 atoms, 256 k-points): 43 s on 4 vCPUs (Intel Xeon).", "Together these used 4.7 vCPU-minutes."]}}